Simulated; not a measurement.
{"formula": "BaPt5Au7", "space_group": "Imm2", "property": "plasma frequency and Fermi velocity", "method": {"name": "r²SCAN", "program": "The DFT code and BoltzTraP2 26.3.1", "known_error": "In our tests on 28 metals, its plasma frequencies missed the measured ones by 13% in the median and were mostly too high, most of all in the magnets Fe and FeSn, at 1.7 and 2.6 times the measured."}, "notes": ["BoltzTraP2 interpolated the bands from 390 irreducible k-points. The sums over the Fermi surface are at 300 K, without spin–orbit coupling. The plasma frequency is Drude's, unscreened. All electrons are taken to have one mean free path λ, which isn't calculated. Correlations that make electrons heavier are left out."], "structure": {"cell": {"a": 5.507, "b": 9.374, "c": 9.397}, "sites": [["Ba", "2a", 0, 0, 0], ["Pt", "2b", 0, 0.5, 0.2566], ["Pt", "8e", 0.2504, 0.2477, 0.7519], ["Au", "2a", 0, 0, 0.3443], ["Au", "2a", 0, 0, 0.6613], ["Au", "2b", 0, 0.5, 0.727], ["Au", "4d", 0, 0.2786, 0.5013], ["Au", "4d", 0, 0.3461, -0.0009]], "relaxed_in": "r²SCAN", "starting_structure": "a calculated one from the Alexandria database"}, "values": {"plasma_frequency_eV": 4.01, "rms_fermi_velocity_1e5_m_per_s": 5.15, "resistivity_times_mean_free_path_1e-16_ohm_m2": 16.6, "lowest_plasma_frequency_eV": 3.67, "highest_plasma_frequency_eV": 4.37, "resistivity_times_mean_free_path_along_best_axis_1e-16_ohm_m2": 13.5, "resistivity_times_mean_free_path_along_worst_axis_1e-16_ohm_m2": 20.1}, "ground_state": {"method": "r²SCAN", "program": "dft", "energy_above_hull_meV_per_atom": 30, "magnetic_order": "none"}, "notes_on_the_results": {"notes": ["The plasma frequency is 4.37 eV along a, 3.95 along b and 3.67 along c, with a root mean square of 4.01. On their own k-mesh, these sums have 0.43 states per eV and atom at the Fermi level.", "The resistivity times λ is 13.5 × 10⁻¹⁶ Ω m² along a, 17.4 along b and 20.1 along c, with a harmonic mean of 16.6."]}, "run_times": {"this_property": ["r²SCAN single point with band energies, 5 runs (13 atoms, 180 k-points): from 14 s (bands at 59 k-points) to 1.8 min (bands at 320 k-points) on 16 vCPUs, summing to 4.5 min.", "BoltzTraP2, band interpolation and Boltzmann transport, 3 runs (13 atoms, 8 bands): from 3 s (59 irreducible k-points) to 5 s (390 irreducible k-points) on 4 vCPUs (Intel Xeon), summing to 12 s.", "Together these used 73 vCPU-minutes."]}}